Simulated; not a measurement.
{"property": "core-level binding energies and their shifts (XPS)", "surface": "amorphous InGaZnO₄ with 6.9 OH per nm²", "species": "EtSH (ethanethiol), adsorbed whole. Its S is bonded to 1 Ga of the surface. It donates 1 hydrogen bond.", "structure_from": "r²SCAN+rVV10 in our DFT code relaxed it, after a search with a learned potential. It's the lowest structure found in which the adsorbate stays whole, and its reactions, which may lead lower, weren't searched for. In that functional it lies at -0.82 eV from the clean slab and the free adsorbate.", "series": ["Core levels after adsorption of EtSH on hydroxylated amorphous oxides, changing the oxide"], "slab": "The slab was cut from a glass that the learned potential PET-MAD-S 1.6 quenched from the melt, and that r²SCAN+rVV10 relaxed to zero stress. Its lower part is held, and carries three split water molecules. That potential placed the water, and annealed the slab, and r²SCAN+rVV10 then chose among several forms. Here its cell has 55 O, 12 Zn, 12 In, 12 Ga, 20 H, 2 C and S in all, on 1.16 nm², which makes 0.86 of the added species per nm². This is one patch of 1.2 nm² of one glass, whose sites differ from each other and from other patches'. The clean face is metastable, as a rearranged form of a slab of 105 atoms lies about 0.4 eV lower in r²SCAN+rVV10.", "definition": "A binding energy is the energy that takes one electron out of that atom's core shell, with the other electrons relaxed and the nuclei held, as in the main line of an X-ray photoelectron spectrum (XPS). It counts from the clean face's vacuum level, with the substrate's own lines held where they are on the clean face, as spectra are aligned in practice. A measured spectrum counts from the sample's Fermi level, and so lies several eV lower, so it's the distances between the lines here, the substrate's included, that compare with one. A shift is this line less the other, so that a positive one is a higher binding energy. Its initial-state part is the change in the depth of the shell's Kohn–Sham level without a hole, and its final-state part is the rest, which is negative where the hole is better screened. Satellites, multiplets and vibrations are left out.", "method": "Plane-wave PAW DFT in VASP 6.6.1, in r²SCAN, HSE06 and PBEsol, all on that one structure, with a cutoff of 450 eV, real-space projectors, Gaussian smearing of 0.05 eV, the Γ point, and the Coulomb kernel cut off across the vacuum. The PAW files are O, Zn, In_d, Ga_d, H, C and S_GW. Each energy is the difference of two self-consistent total energies, with and without the hole (ΔSCF). The hole is spherical and has no spin, and the rest of the core is frozen. The runs have no spin. The electron leaves the slab. Our own classical correction turns the thin slab, with a hole in every cell, into a thick solid with one hole. It treats the hole as a charge in a layered dielectric (after Komsa and Pasquarello, Phys. Rev. Lett. 110, 095505, 2013), whose permittivity is the slab's own answer to a field in r²SCAN. With a hole the bands' fillings are held, with few or no empty bands, so VASP's warnings of too few bands and of their order are expected. The energy is minimised until a step gains under 3 meV, or for at most 16 steps (twice, if those still gain over 30), in PBEsol from the ground state's orbitals, and then in each other functional from the last one's. That aims at the state which grows out of the ground state, though where the hole pulls an empty level down, electrons can drift into it. Charges are Bader's, from critic2, and count the hole's own. They're only a rough guide to a shift, since a hole makes its atom's basin swell, and the border between two atoms of one element moves easily. So a species' gain of Bader electrons overstates what the hole draws from the slab, most of all where its atom is bonded to the surface. A bond here is a distance within about 0.4 Å of the sum of two covalent radii.", "scale": "The calculation gives only differences, so each functional is made to match one measured line of each element, which no shift depends on: S 2p3/2 at 170.2 eV in H2S gas (as given by Jolly, 1980); C 1s at 290.84 eV in CH4 gas (as given by Wang and Chong, 2025); Ga 2p3/2 at 1116.4 eV from the Fermi level in gallium (as given by the X-Ray Data Booklet), with HSE06 made to match r²SCAN on GaMe3 gas instead; In 3d5/2 at 443.9 eV from the Fermi level in indium (as given by the X-Ray Data Booklet), with HSE06 made to match r²SCAN on InMe3 gas instead; O 1s at 539.9 eV in H2O gas (as given by Ozaki et al., 2016); Zn 2p3/2 at 1021.8 eV from the Fermi level in zinc (as given by the X-Ray Data Booklet), with HSE06 made to match r²SCAN on ZnMe2 gas instead. ", "known_errors": "Our lab check was on OH, water and small molecules on oxides, half of them on TiO₂. r²SCAN missed 14 measured shifts between two lines of one element in one sample by 0.30 eV on average, or 11% of their mean size (HSE06 by 0.31 eV and PBEsol by 0.29 eV), and by 1.1 at most, and had the right sign in 14 of the 14 of 0.2 eV or more. It missed 4 distances between lines of unlike elements by 0.34 eV on average, or 0.16% (HSE06 by 0.26 eV and PBEsol by 0.53 eV), and by 0.5 at most. That met our own marks. It had no case like this one, with such a species on this sort of substrate, so these values' errors may be larger. The scale of Ga, In and Zn is set in a metallic crystal, and carries over to other materials less well. On such scales r²SCAN's binding energies of gases were off from measurements by -0.1 to +0.1 eV for Sn, -1.2 to -0.3 eV for Ti, -1.1 to -0.3 eV for Cr, +0.3 to +0.4 eV for Fe and +0.2 to +0.9 eV for Co (at most 0.3%), and no other element was tested. A distance between such a line and another element's has that error too, and shifts between like compounds should be surer. On the molecules by which we chose the PAW files, r²SCAN's shifts differed on average from those of all-electron PySCF, whose whole core relaxes, by 0.29 eV for S (6%; 6 molecules; 0.05 eV in the final-state part alone), 0.05 eV for C (1%; 10 molecules; 0.03 eV in the final-state part alone), 0.04 eV for Ga (2%; 4 molecules; 0.29 eV in the final-state part alone), 0.04 eV for In (2%; 3 molecules; 0.08 eV in the final-state part alone), 0.03 eV for O (2%; 8 molecules; 0.05 eV in the final-state part alone) and 0.14 eV for Zn (6%; 3 molecules; 0.29 eV in the final-state part alone). In tests on a few insulators and semiconductors, a line moved by 0.03 eV on average and 0.16 at most with the holes twice as far apart, at the same coverage (21 holes, in PBEsol); by 0.03 eV on average and 0.10 at most with a thicker slab (9 holes, in PBEsol); by 0.01 eV on average and 0.08 at most with a finer k-mesh (15 holes, in PBEsol); by 0.03 eV on average and 0.13 at most with a cutoff of 600 eV and exact projectors (9 holes, in r²SCAN). Between our thin slabs of one compound, the distance of the substrate's own lines from each other varies by up to about 0.4 eV (0.7 in SrTiO₃). No shift of a surface species from a free molecule was checked against measurements, and such a one also has the error of the face's vacuum level. The lines are for this coverage, and include the field of the species in the other cells. In three PBEsol tests outside metals, a quarter of the coverage moved a line by 0.14 to 0.37 eV, or 14 to 27% of the species' change to the vacuum level. A line also depends on its structure: bonds 0.02 Å shorter moved one molecule's Hf 4f by 0.22 eV.", "substrate": {"about": "Its own lines are of a hole on one atom near the clean slab's middle, which is only 5 Å under its outermost atoms, moved by their initial-state shifts to the mean of that element's atoms there.", "binding_energy_eV": {"In 3d5/2": {"r²SCAN": 448.97, "HSE06": 449.05, "PBEsol": 448.82}, "Ga 2p3/2": {"r²SCAN": 1121.72, "HSE06": 1121.84, "PBEsol": 1121.49}, "Zn 2p3/2": {"r²SCAN": 1025.85, "HSE06": 1025.97, "PBEsol": 1025.75}, "O 1s": {"r²SCAN": 534.55, "HSE06": 534.54, "PBEsol": 534.64}}, "standard_deviation_of_those_atoms'_levels_in_r²SCAN_eV": {"In": 0.35, "Ga": 0.36, "Zn": 0.21, "O": 0.43}, "electronic_permittivity_in_the_slab's_middle_in_r²SCAN": 4.0, "change_of_the_vacuum_level_from_the_clean_face's_in_r²SCAN_eV": -0.51}, "lines": [{"line": "S 2p3/2", "atom": "S1", "which_is": "S in EtSH, bonded to H and C, and to Ga of the surface", "atoms_like_it_with_itself": 1, "bond_lengths_ang": {"H": [1.36], "C": [1.83], "surface Ga": [2.65]}, "hydrogen_bonds": ["donated to O, 1.99 Å from the H"], "height_over_the_clean_face's_outermost_heavy_atom_ang": 0.1, "binding_energy_eV": {"r²SCAN": 168.48, "HSE06": 168.57, "PBEsol": 168.4}, "shifts": [{"from": "free EtSH's S bonded to H and C", "eV": {"r²SCAN": -0.69, "HSE06": -0.62, "PBEsol": -0.82}, "initial-state_part_in_r²SCAN_eV": 0.95, "final-state_part_in_r²SCAN_eV": -1.64}], "in_r²SCAN": {"bader_charge_without_and_with_the_hole_e": [-0.1, -0.11], "species'_gain_of_bader_electrons_with_the_hole": 0.23, "correction_for_the_hole's_images_already_included_eV": 2.89}}, {"line": "C 1s", "atom": "C2", "which_is": "C in EtSH, bonded to 2 H, C and S", "atoms_like_it_with_itself": 1, "bond_lengths_ang": {"H": [1.09, 1.09], "C": [1.52], "S": [1.83]}, "height_over_the_clean_face's_outermost_heavy_atom_ang": 1.3, "binding_energy_eV": {"r²SCAN": 290.79, "HSE06": 290.88, "PBEsol": 290.7}, "shifts": [{"from": "free EtSH's C bonded to 2 H, C and S", "eV": {"r²SCAN": -0.75, "HSE06": -0.67, "PBEsol": -0.88}, "initial-state_part_in_r²SCAN_eV": 0.6, "final-state_part_in_r²SCAN_eV": -1.35}], "in_r²SCAN": {"bader_charge_without_and_with_the_hole_e": [-0.09, -1.08], "species'_gain_of_bader_electrons_with_the_hole": 0.18, "correction_for_the_hole's_images_already_included_eV": 3.01}}, {"line": "C 1s", "atom": "C3", "which_is": "C in EtSH, bonded to 3 H and C", "atoms_like_it_with_itself": 1, "bond_lengths_ang": {"H": [1.09, 1.09, 1.09], "C": [1.52]}, "height_over_the_clean_face's_outermost_heavy_atom_ang": 1.7, "binding_energy_eV": {"r²SCAN": 290.45, "HSE06": 290.51, "PBEsol": 290.34}, "shifts": [{"from": "free EtSH's C bonded to 3 H and C", "eV": {"r²SCAN": -0.45, "HSE06": -0.39, "PBEsol": -0.57}, "initial-state_part_in_r²SCAN_eV": 0.72, "final-state_part_in_r²SCAN_eV": -1.17}], "in_r²SCAN": {"bader_charge_without_and_with_the_hole_e": [0.05, -1.09], "species'_gain_of_bader_electrons_with_the_hole": 0.12, "correction_for_the_hole's_images_already_included_eV": 3.1}}, {"line": "Ga 2p3/2", "atom": "Ga4", "which_is": "surface Ga bonded to 4 O, and to S of the species", "atoms_like_it_with_itself": 1, "bond_lengths_ang": {"O": [1.84, 1.89, 1.91, 1.94], "species S": [2.65]}, "height_over_the_clean_face's_outermost_heavy_atom_ang": -2.4, "binding_energy_eV": {"r²SCAN": 1122.18, "HSE06": 1122.35, "PBEsol": 1121.95}, "shifts": [{"from": "the substrate's own line", "eV": {"r²SCAN": 0.46, "HSE06": 0.51, "PBEsol": 0.46}, "initial-state_part_in_r²SCAN_eV": 0.4, "final-state_part_in_r²SCAN_eV": 0.06}], "in_r²SCAN": {"bader_charge_without_and_with_the_hole_e": [1.87, 2.21], "correction_for_the_hole's_images_already_included_eV": 2.62}}], "agreement_of_the_functionals": {"shifts_whose_sign_they_agree_on": 4, "shifts_whose_sign_they_disagree_on": 0, "their_mean_span": "0.16 eV, or 27% of the shifts' mean size"}, "clean_face's_top_atoms'_binding_energies_in_r²SCAN_eV": ["Ga bonded to 4 O, 2.0 Å deep: 1121.90", "Ga bonded to 4 O, 2.5 Å deep: 1122.23", "Ga bonded to 5 O, 1.8 Å deep: 1122.26"], "structure": {"about": "In Å, with z along the outward normal. The atoms with lines are numbered, and the rest of the species and the slab's nearest atoms follow.", "cell_ang": [[10.829, 0.0, 0.0], [0.318, 10.751, 0.0], [0.0, 0.0, 24.0]], "atoms": ["S1 0.00 0.00 0.00", "C2 1.24 0.62 1.19", "C3 2.20 -0.50 1.54", "Ga4 0.83 0.33 -2.50", "H 2.98 -0.14 2.22", "H 1.68 -1.32 2.03", "H 2.68 -0.90 0.64", "H 0.70 0.98 2.06", "H 1.75 1.47 0.73", "H -0.69 1.16 -0.09", "O 1.57 1.99 -2.20", "O -1.01 -0.01 -2.71", "O 2.27 -0.87 -2.19", "O 1.29 0.27 -4.38", "O -0.49 3.14 -0.16", "H 3.87 1.43 0.35", "H 3.94 -2.60 -0.15", "O 4.71 -2.32 -0.67", "O 4.27 1.33 -0.52", "H -0.97 3.97 -0.05", "O 2.73 3.70 -0.72", "Ga 0.92 3.44 -1.25", "H 1.40 -3.78 0.35", "O 2.09 -3.69 -0.31", "In 4.72 -0.43 -1.60", "In 3.16 -0.80 -4.24", "Ga 1.08 1.94 -5.19", "In -1.01 -1.68 -4.09", "Zn 1.70 -2.67 -1.95", "Ga 3.47 2.39 -1.95", "O -0.41 2.73 -4.45", "O -0.11 -2.90 -2.62", "H 6.84 1.03 -0.92", "O 4.23 1.10 -3.16"]}, "run_times": ["the ground state of a slab in VASP, in PBEsol and then r²SCAN and then HSE06, with its answer to a field (114 atoms): 2,228 s on 16 vCPUs (AMD EPYC).", "a core hole of a slab in VASP, in PBEsol and then r²SCAN and then HSE06, 4 runs (114 atoms): 1,062 to 2,059 s each on 16 vCPUs (AMD EPYC, Intel Xeon)."]}